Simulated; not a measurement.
{"series": "Core levels after adsorption of BF3 on monoclinic HfO₂(001)", "what_changes": "how the surface is ended", "about": "These values are gathered from the members' own records, and the series may have further members that aren't given here. A pair of members is compared in the methods that have both. The methods disagree on it if two put it in opposite orders, each by more than any stated margin, and it's otherwise too close to tell if one is within that margin. Signs are counted likewise. A percentage is null where the mean size is within the margin. Agreement between methods doesn't show that they're right.", "quantities": [{"quantity": "B 1s binding energy from the clean face's vacuum level, in eV", "methods_and_checks": ["Plane-wave PAW DFT in VASP 6.6.1, as the difference of total energies with and without a core hole, corrected on a surface for the hole's periodic images. Each functional takes the same structure, which r²SCAN+rVV10 in our DFT code relaxed, mostly from a learned potential's proposal. Each element's binding energies are tied to one measured line, so the functionals' agreement on their size shows little, and it's their changes between members that test them. The runs have a frozen core, and on our test molecules r²SCAN's 2p shifts of Al, Si, P and S were on average 6 to 7% larger than all-electron PySCF's, by up to 0.6 eV, and some metals' were off by as large a share or more. A small shift whose initial- and final-state parts nearly cancel can be off by a larger one. A member with unlike atoms of an element gives the sort that its note names. Unless the quantity names an element, that atom can be of another element from one member to the next, as the one that binds comes first. Outside metals each face has its own zero, its vacuum level, so a change of binding energy between faces includes that of their potentials, and spectra wouldn't show it as it stands. Members can differ in their site and coverage, and their own records have the known errors."], "members": [{"member": "bare monoclinic HfO₂(001)", "note": "1s of B in BF3, bonded to 3 F, and to O of the surface; its own record has a doubt; its sort is unchecked against measurements", "r²SCAN": 200.11, "HSE06": 200.04, "PBEsol": 199.98}, {"member": "fluorinated monoclinic HfO₂(001), with 7.6 bridging F per nm²", "note": "1s of B in BF3, bonded to 3 F, and to O of the surface; its sort is unchecked against measurements", "r²SCAN": 200.2, "HSE06": 200.14, "PBEsol": 200.05}, {"member": "aminated monoclinic HfO₂(001), with 3.8 bridging NH₂ and 3.8 bridging OH per nm²", "note": "1s of B in BF3, bonded to 3 F, and to O of the surface; its sort is unchecked against measurements", "r²SCAN": 198.51, "HSE06": 198.4, "PBEsol": 198.41}, {"member": "hydroxylated monoclinic HfO₂(001), with 7.6 bridging OH per nm²", "note": "1s of B in BF3, bonded to 3 F, and to O of the surface; its sort is unchecked against measurements", "r²SCAN": 199.28, "HSE06": 199.2, "PBEsol": 199.18}], "agreement": {"margin": 0.1, "all methods": {"on_each_member's_sign": {"agree": 4, "disagree": 0}, "on_each_pair's_order": {"agree": 5, "disagree": 0, "too_close_to_tell": 1}}, "HSE06 against r²SCAN": {"on_each_member's_sign": {"agree": 4, "disagree": 0}, "on_each_pair's_order": {"agree": 5, "disagree": 0, "too_close_to_tell": 1}, "mean_difference": -0.08, "mean_absolute_difference_as_percent_of_the_mean_size": 0.0, "mean_absolute_difference_in_changes_between_members_as_percent_of_their_mean_size": 2.7}, "PBEsol against r²SCAN": {"on_each_member's_sign": {"agree": 4, "disagree": 0}, "on_each_pair's_order": {"agree": 5, "disagree": 0, "too_close_to_tell": 1}, "mean_difference": -0.12, "mean_absolute_difference_as_percent_of_the_mean_size": 0.1, "mean_absolute_difference_in_changes_between_members_as_percent_of_their_mean_size": 3.1}}}, {"quantity": "shift from free BF3's B bonded to 3 F, in eV", "methods_and_checks": ["Plane-wave PAW DFT in VASP 6.6.1, as the difference of total energies with and without a core hole, corrected on a surface for the hole's periodic images. Each functional takes the same structure, which r²SCAN+rVV10 in our DFT code relaxed, mostly from a learned potential's proposal. Each element's binding energies are tied to one measured line, so the functionals' agreement on their size shows little, and it's their changes between members that test them. The runs have a frozen core, and on our test molecules r²SCAN's 2p shifts of Al, Si, P and S were on average 6 to 7% larger than all-electron PySCF's, by up to 0.6 eV, and some metals' were off by as large a share or more. A small shift whose initial- and final-state parts nearly cancel can be off by a larger one. A member with unlike atoms of an element gives the sort that its note names. Unless the quantity names an element, that atom can be of another element from one member to the next, as the one that binds comes first. Outside metals each face has its own zero, its vacuum level, so a change of binding energy between faces includes that of their potentials, and spectra wouldn't show it as it stands. Members can differ in their site and coverage, and their own records have the known errors."], "members": [{"member": "bare monoclinic HfO₂(001)", "note": "1s of B in BF3, bonded to 3 F, and to O of the surface; counted from free BF3's B bonded to 3 F; its own record has a doubt; its sort is unchecked against measurements", "r²SCAN": -2.8, "HSE06": -2.81, "PBEsol": -2.77}, {"member": "fluorinated monoclinic HfO₂(001), with 7.6 bridging F per nm²", "note": "1s of B in BF3, bonded to 3 F, and to O of the surface; counted from free BF3's B bonded to 3 F; its sort is unchecked against measurements", "r²SCAN": -2.71, "HSE06": -2.71, "PBEsol": -2.69}, {"member": "aminated monoclinic HfO₂(001), with 3.8 bridging NH₂ and 3.8 bridging OH per nm²", "note": "1s of B in BF3, bonded to 3 F, and to O of the surface; counted from free BF3's B bonded to 3 F; its sort is unchecked against measurements", "r²SCAN": -4.4, "HSE06": -4.46, "PBEsol": -4.34}, {"member": "hydroxylated monoclinic HfO₂(001), with 7.6 bridging OH per nm²", "note": "1s of B in BF3, bonded to 3 F, and to O of the surface; counted from free BF3's B bonded to 3 F; its sort is unchecked against measurements", "r²SCAN": -3.63, "HSE06": -3.66, "PBEsol": -3.57}], "agreement": {"margin": 0.1, "all methods": {"on_each_member's_sign": {"agree": 4, "disagree": 0}, "on_each_pair's_order": {"agree": 5, "disagree": 0, "too_close_to_tell": 1}}, "HSE06 against r²SCAN": {"on_each_member's_sign": {"agree": 4, "disagree": 0}, "on_each_pair's_order": {"agree": 5, "disagree": 0, "too_close_to_tell": 1}, "mean_difference": -0.025, "mean_absolute_difference_as_percent_of_the_mean_size": 0.7, "mean_absolute_difference_in_changes_between_members_as_percent_of_their_mean_size": 3.4}, "PBEsol against r²SCAN": {"on_each_member's_sign": {"agree": 4, "disagree": 0}, "on_each_pair's_order": {"agree": 5, "disagree": 0, "too_close_to_tell": 1}, "mean_difference": 0.0425, "mean_absolute_difference_as_percent_of_the_mean_size": 1.3, "mean_absolute_difference_in_changes_between_members_as_percent_of_their_mean_size": 2.5}}}, {"quantity": "F 1s binding energy from the clean face's vacuum level, in eV", "methods_and_checks": ["Plane-wave PAW DFT in VASP 6.6.1, as the difference of total energies with and without a core hole, corrected on a surface for the hole's periodic images. Each functional takes the same structure, which r²SCAN+rVV10 in our DFT code relaxed, mostly from a learned potential's proposal. Each element's binding energies are tied to one measured line, so the functionals' agreement on their size shows little, and it's their changes between members that test them. The runs have a frozen core, and on our test molecules r²SCAN's 2p shifts of Al, Si, P and S were on average 6 to 7% larger than all-electron PySCF's, by up to 0.6 eV, and some metals' were off by as large a share or more. A small shift whose initial- and final-state parts nearly cancel can be off by a larger one. A member with unlike atoms of an element gives the sort that its note names. Unless the quantity names an element, that atom can be of another element from one member to the next, as the one that binds comes first. Outside metals each face has its own zero, its vacuum level, so a change of binding energy between faces includes that of their potentials, and spectra wouldn't show it as it stands. Members can differ in their site and coverage, and their own records have the known errors."], "members": [{"member": "bare monoclinic HfO₂(001)", "note": "1s of F in BF3, bonded to B, and to Hf of the surface; the mean of 1 at 692.20 and 1 at 692.55 in r²SCAN; its own record has a doubt; its sort is unchecked against measurements", "r²SCAN": 692.37, "HSE06": 692.33, "PBEsol": 692.31}, {"member": "fluorinated monoclinic HfO₂(001), with 7.6 bridging F per nm²", "note": "1s of F in BF3, bonded to B, and to Hf of the surface; its sort is unchecked against measurements", "r²SCAN": 692.08, "HSE06": 692.06, "PBEsol": 692.02}, {"member": "aminated monoclinic HfO₂(001), with 3.8 bridging NH₂ and 3.8 bridging OH per nm²", "note": "1s of F in BF3, bonded to B, and to Hf of the surface; its sort is unchecked against measurements", "r²SCAN": 690.46, "HSE06": 690.39, "PBEsol": 690.42}, {"member": "hydroxylated monoclinic HfO₂(001), with 7.6 bridging OH per nm²", "note": "1s of F in BF3, bonded to B, and to Hf of the surface; its sort is unchecked against measurements", "r²SCAN": 691.33, "HSE06": 691.29, "PBEsol": 691.29}], "agreement": {"margin": 0.1, "all methods": {"on_each_member's_sign": {"agree": 4, "disagree": 0}, "on_each_pair's_order": {"agree": 6, "disagree": 0}}, "HSE06 against r²SCAN": {"on_each_member's_sign": {"agree": 4, "disagree": 0}, "on_each_pair's_order": {"agree": 6, "disagree": 0}, "mean_difference": -0.0425, "mean_absolute_difference_as_percent_of_the_mean_size": 0.0, "mean_absolute_difference_in_changes_between_members_as_percent_of_their_mean_size": 2.3}, "PBEsol against r²SCAN": {"on_each_member's_sign": {"agree": 4, "disagree": 0}, "on_each_pair's_order": {"agree": 6, "disagree": 0}, "mean_difference": -0.05, "mean_absolute_difference_as_percent_of_the_mean_size": 0.0, "mean_absolute_difference_in_changes_between_members_as_percent_of_their_mean_size": 1.2}}}, {"quantity": "shift from free BF3's F bonded to B, in eV", "methods_and_checks": ["Plane-wave PAW DFT in VASP 6.6.1, as the difference of total energies with and without a core hole, corrected on a surface for the hole's periodic images. Each functional takes the same structure, which r²SCAN+rVV10 in our DFT code relaxed, mostly from a learned potential's proposal. Each element's binding energies are tied to one measured line, so the functionals' agreement on their size shows little, and it's their changes between members that test them. The runs have a frozen core, and on our test molecules r²SCAN's 2p shifts of Al, Si, P and S were on average 6 to 7% larger than all-electron PySCF's, by up to 0.6 eV, and some metals' were off by as large a share or more. A small shift whose initial- and final-state parts nearly cancel can be off by a larger one. A member with unlike atoms of an element gives the sort that its note names. Unless the quantity names an element, that atom can be of another element from one member to the next, as the one that binds comes first. Outside metals each face has its own zero, its vacuum level, so a change of binding energy between faces includes that of their potentials, and spectra wouldn't show it as it stands. Members can differ in their site and coverage, and their own records have the known errors."], "members": [{"member": "bare monoclinic HfO₂(001)", "note": "1s of F in BF3, bonded to B, and to Hf of the surface; the mean of 1 at -2.61 and 1 at -2.26 in r²SCAN; counted from free BF3's F bonded to B; its own record has a doubt; its sort is unchecked against measurements", "r²SCAN": -2.43, "HSE06": -2.48, "PBEsol": -2.48}, {"member": "fluorinated monoclinic HfO₂(001), with 7.6 bridging F per nm²", "note": "1s of F in BF3, bonded to B, and to Hf of the surface; counted from free BF3's F bonded to B; its sort is unchecked against measurements", "r²SCAN": -2.72, "HSE06": -2.75, "PBEsol": -2.76}, {"member": "aminated monoclinic HfO₂(001), with 3.8 bridging NH₂ and 3.8 bridging OH per nm²", "note": "1s of F in BF3, bonded to B, and to Hf of the surface; counted from free BF3's F bonded to B; its sort is unchecked against measurements", "r²SCAN": -4.35, "HSE06": -4.42, "PBEsol": -4.36}, {"member": "hydroxylated monoclinic HfO₂(001), with 7.6 bridging OH per nm²", "note": "1s of F in BF3, bonded to B, and to Hf of the surface; counted from free BF3's F bonded to B; its sort is unchecked against measurements", "r²SCAN": -3.48, "HSE06": -3.52, "PBEsol": -3.5}], "agreement": {"margin": 0.1, "all methods": {"on_each_member's_sign": {"agree": 4, "disagree": 0}, "on_each_pair's_order": {"agree": 6, "disagree": 0}}, "HSE06 against r²SCAN": {"on_each_member's_sign": {"agree": 4, "disagree": 0}, "on_each_pair's_order": {"agree": 6, "disagree": 0}, "mean_difference": -0.0475, "mean_absolute_difference_as_percent_of_the_mean_size": 1.5, "mean_absolute_difference_in_changes_between_members_as_percent_of_their_mean_size": 2.0}, "PBEsol against r²SCAN": {"on_each_member's_sign": {"agree": 4, "disagree": 0}, "on_each_pair's_order": {"agree": 6, "disagree": 0}, "mean_difference": -0.03, "mean_absolute_difference_as_percent_of_the_mean_size": 0.9, "mean_absolute_difference_in_changes_between_members_as_percent_of_their_mean_size": 2.1}}}, {"quantity": "shift from the substrate's own line, of a surface atom that the species has changed, in eV", "methods_and_checks": ["Plane-wave PAW DFT in VASP 6.6.1, as the difference of total energies with and without a core hole, corrected on a surface for the hole's periodic images. Each functional takes the same structure, which r²SCAN+rVV10 in our DFT code relaxed, mostly from a learned potential's proposal. Each element's binding energies are tied to one measured line, so the functionals' agreement on their size shows little, and it's their changes between members that test them. The runs have a frozen core, and on our test molecules r²SCAN's 2p shifts of Al, Si, P and S were on average 6 to 7% larger than all-electron PySCF's, by up to 0.6 eV, and some metals' were off by as large a share or more. A small shift whose initial- and final-state parts nearly cancel can be off by a larger one. A member with unlike atoms of an element gives the sort that its note names. Unless the quantity names an element, that atom can be of another element from one member to the next, as the one that binds comes first. Outside metals each face has its own zero, its vacuum level, so a change of binding energy between faces includes that of their potentials, and spectra wouldn't show it as it stands. Members can differ in their site and coverage, and their own records have the known errors."], "members": [{"member": "bare monoclinic HfO₂(001)", "note": "4f7/2 of surface Hf bonded to 4 O, and to F of the species; its own record has a doubt; its sort is unchecked against measurements", "r²SCAN": 0.27, "HSE06": 0.29, "PBEsol": 0.3}, {"member": "fluorinated monoclinic HfO₂(001), with 7.6 bridging F per nm²", "note": "4f7/2 of surface Hf bonded to 4 O and 2 F, and to F of the species; its sort is unchecked against measurements", "r²SCAN": 0.3, "HSE06": 0.31, "PBEsol": 0.29}, {"member": "aminated monoclinic HfO₂(001), with 3.8 bridging NH₂ and 3.8 bridging OH per nm²", "note": "4f7/2 of surface Hf bonded to 6 O and N, and to F of the species; its sort is unchecked against measurements", "r²SCAN": 0.38, "HSE06": 0.41, "PBEsol": 0.36}, {"member": "hydroxylated monoclinic HfO₂(001), with 7.6 bridging OH per nm²", "note": "4f7/2 of surface Hf bonded to 6 O, and to F of the species; its sort is unchecked against measurements", "r²SCAN": 0.46, "HSE06": 0.49, "PBEsol": 0.44}], "agreement": {"margin": 0.1, "all methods": {"on_each_member's_sign": {"agree": 4, "disagree": 0}, "on_each_pair's_order": {"agree": 2, "disagree": 0, "too_close_to_tell": 4}}, "HSE06 against r²SCAN": {"on_each_member's_sign": {"agree": 4, "disagree": 0}, "on_each_pair's_order": {"agree": 3, "disagree": 0, "too_close_to_tell": 3}, "mean_difference": 0.0225, "mean_absolute_difference_as_percent_of_the_mean_size": 6.4, "mean_absolute_difference_in_changes_between_members_as_percent_of_their_mean_size": 10.8}, "PBEsol against r²SCAN": {"on_each_member's_sign": {"agree": 4, "disagree": 0}, "on_each_pair's_order": {"agree": 2, "disagree": 0, "too_close_to_tell": 4}, "mean_difference": -0.005, "mean_absolute_difference_as_percent_of_the_mean_size": 5.7, "mean_absolute_difference_in_changes_between_members_as_percent_of_their_mean_size": 24.6}}}]}